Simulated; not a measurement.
{"material": "amorphous SiO₂/largely crystalline HfO₂ with an oxide layer of 50% In and 50% Sc", "family": "dipole layers between amorphous silica and largely crystalline hafnia", "design": {"dopant": "In", "codopant": "Sc", "share": 50}, "added_cations_1e14_per_cm2": {"In": 3.63, "Sc": 3.63}, "method": "Learned potentials made this structure. NEP89 quenched the two films, and PET-MAD relaxed them, and then, with every mass set to 25 u, melted the middle of the stack at 5000 K, held it at 3200 K for 4.5 ps, cooled it to 1400 K in 9 ps and then to 100 K, and relaxed it. r²SCAN at 500 eV (PAW, Γ point, dipole correction) then relaxed it for up to 12 steps, towards 0.12 eV/Å. Atoms tagged 0 stayed where the potentials put them, and those tagged 2 moved as one body. The undoped stacks' and crystalline oxides' values were calculated beforehand in the DFT code, with the same PAW files. A threshold shift is the vacuum step of a blank, which is the same stack with a layer of HfO₂, less this stack's.", "check_against_measurements": "This method missed its check: for six elements, differences between mean shifts were 0.32 V off, where 0.25 was allowed and predicting no change gives 0.44. That supports a large change's direction, and not its size. The other quantities are unchecked. No measured shift was compared for In. Measured with Sc alone, in other stacks: −0.05 V for a whole film of its oxide, with fixed charge taken out (Adachi et al., ECS Transactions 11(4), 157, 2007).", "limits": "There is no silicon channel, gate metal or fixed charge, and the layer was put at the interface by hand. The potentials have no explicit long-range electrostatics. PET-MAD's energies favour large dipoles more than r²SCAN's do, so it probably exaggerates differences between layers. The slab's free faces can set its gap. The melt's height is fixed by an assumed volume for each oxide, which the added thickness mostly repeats.", "note": "This is one small glass. Its step scatters from glass to glass by 0.6 to 1.2 V, depending on the layer, so only the mean of many is a prediction. A state's shares are as the DFT code divides it among the atoms, and another division would give other shares.", "zero_of_the_shifts": "The blank only adds HfO₂ to HfO₂, which should shift nothing, yet its vacuum step lies 0.26 ± 0.05 V from that of the stack with no layer, for an unknown cause. So the zero of these shifts is unsure by about that much, and those from the blank were mostly more negative than the measured ones. This layer's mean shift is negative from the blank and positive from the stack with no layer, so the calculation doesn't show which way it moves a threshold.", "threshold_shift_of_all_cells_V": {"mean": -0.08, "standard_error": 0.066, "cells": 127, "mean_from_the_stack_with_no_layer": 0.192}, "r2SCAN": {"vacuum_step_hafnia_less_silica_eV": -0.395, "slab_gap_eV": 3.022, "highest_filled_state_shares": {"O": 0.96, "Si": 0.0, "Hf": 0.04, "In": 0.0, "Sc": 0.0}, "lowest_empty_state_shares": {"O": 0.53, "Si": 0.07, "Hf": 0.02, "In": 0.34, "Sc": 0.03}, "threshold_shift_V": -1.033, "largest_force_left_eV_per_angstrom": 0.158, "dopants": {"In": {"effective_coordination_number": 3.96, "oxygen_bond_angstrom": 2.091, "share_of_its_oxygens_on_Si": 0.35, "share_of_its_oxygens_on_Hf": 0.65}, "Sc": {"effective_coordination_number": 4.55, "oxygen_bond_angstrom": 2.039, "share_of_its_oxygens_on_Si": 0.29, "share_of_its_oxygens_on_Hf": 0.76}}, "Si_O_Si_bridges": 42, "oxygens_on_one_Si": 12, "O_O_bonds": 0}, "structure_from_the_learned_potentials": {"cell_angstrom": [10.5, 10.5, 29.0], "elements": "O Si Si Si O O O Si O O O Si Si O Si O Si Si Si O Si O O Si O O O Si Si O O O O O Si O O Si O O Si O O O O Si O O Si O O O O Si O Si O O O Si Si O O Si O O O O O O O O O O O O O O O Hf O O O Hf O O O Hf O O Hf O Hf O O O O Hf O O O Hf O O Hf O O Hf Hf Hf O O O Hf O Hf O O O O O Hf Hf Hf Hf O O O Hf Hf O O Hf O O O Hf Hf Hf O Hf O O O O In In O Sc O O Sc O O O Sc O O In Sc O O In O", "tags": "00111100000110111001000110100110001110100111110011010100111110001101111012212111111212121221211121122221122121122121221212122111122212221121222111111111111111111111", "positions_angstrom": [[3.377, 3.662, 5.922], [4.443, 4.417, 6.906], [7.336, 6.816, 8.899], [1.65, 10.472, 13.026], [8.963, 4.995, 11.718], [0.401, 7.156, 14.888], [4.053, 10.207, 8.37], [3.452, 9.07, 7.368], [10.32, 10.194, 5.735], [0.429, 7.787, 7.019], [9.6, 4.135, 7.233], [4.445, 8.967, 12.379], [4.594, 0.121, 9.825], [0.727, 4.237, 5.278], [3.619, 5.963, 12.303], [3.369, 0.927, 10.453], [9.706, 6.466, 15.914], [1.226, 7.245, 8.367], [0.24, 4.218, 8.352], [2.234, 6.327, 13.138], [5.361, 7.169, 6.85], [0.87, 9.965, 8.19], [9.397, 2.346, 5.245], [9.542, 8.417, 9.984], [0.787, 1.362, 9.944], [4.699, 8.564, 6.463], [7.692, 3.067, 10.22], [9.644, 3.925, 5.646], [10.428, 0.563, 8.865], [10.186, 6.521, 17.472], [9.412, 10.128, 9.889], [4.219, 6.012, 6.783], [7.773, 5.666, 7.878], [6.551, 6.678, 5.858], [2.084, 1.793, 10.824], [5.144, 3.287, 10.771], [10.143, 3.798, 9.759], [0.819, 9.331, 6.69], [3.405, 5.194, 18.602], [2.749, 7.837, 8.205], [1.814, 3.294, 6.125], [8.476, 7.973, 8.857], [1.787, 1.463, 12.382], [1.243, 10.44, 14.596], [2.983, 9.617, 12.675], [2.048, 6.77, 14.714], [6.019, 4.172, 6.513], [0.948, 5.666, 8.463], [6.377, 2.229, 10.679], [5.894, 1.079, 9.615], [9.992, 1.498, 7.612], [9.055, 7.763, 11.387], [1.41, 1.772, 5.714], [3.875, 4.046, 10.066], [2.364, 9.515, 6.239], [7.235, 5.285, 6.368], [4.462, 7.351, 12.365], [2.478, 3.306, 10.475], [0.528, 7.888, 9.698], [9.077, 3.552, 10.962], [8.15, 6.388, 11.662], [4.112, 3.984, 8.43], [5.928, 7.349, 8.378], [10.37, 1.303, 6.031], [7.15, 6.272, 10.393], [9.562, 2.407, 11.97], [1.483, 3.366, 7.723], [6.834, 1.359, 12.002], [4.93, 9.441, 10.886], [7.356, 6.645, 13.009], [3.6, 5.532, 10.704], [8.346, 4.826, 5.252], [7.95, 9.265, 18.701], [3.398, 5.384, 21.938], [10.397, 0.133, 21.935], [8.483, 1.428, 20.024], [6.897, 7.911, 21.748], [4.361, 7.296, 17.679], [6.661, 0.966, 17.83], [3.399, 7.265, 19.511], [5.215, 6.542, 20.154], [1.741, 1.669, 20.189], [1.105, 0.747, 18.095], [10.398, 3.91, 23.324], [5.56, 9.071, 19.637], [8.646, 2.616, 23.695], [6.787, 3.568, 17.059], [1.647, 1.246, 22.217], [1.449, 2.713, 15.856], [5.147, 7.868, 23.703], [3.398, 3.908, 23.32], [9.57, 2.164, 17.317], [5.149, 1.245, 22.218], [8.57, 7.592, 15.45], [1.568, 6.459, 20.075], [6.353, 9.146, 16.032], [3.396, 2.657, 21.734], [2.9, 0.445, 18.964], [2.67, 9.03, 19.084], [1.651, 5.056, 23.754], [3.397, 0.13, 21.932], [8.647, 6.502, 22.235], [1.647, 2.616, 23.688], [4.97, 1.247, 20.069], [6.735, 7.76, 14.504], [8.648, 10.312, 23.752], [10.398, 5.386, 21.942], [7.922, 10.101, 16.82], [10.396, 9.165, 23.33], [5.295, 5.448, 17.585], [4.298, 4.729, 13.034], [5.148, 2.615, 23.69], [10.39, 2.661, 21.736], [2.313, 4.017, 16.945], [5.148, 5.055, 23.753], [10.34, 5.72, 19.272], [10.388, 7.912, 21.749], [8.645, 7.869, 23.71], [5.478, 3.937, 19.207], [6.896, 2.659, 21.735], [5.798, 6.276, 15.445], [8.647, 1.249, 22.22], [6.665, 0.154, 19.656], [5.15, 6.497, 22.231], [6.899, 3.908, 23.323], [4.005, 0.229, 17.234], [9.787, 9.85, 16.211], [9.215, 4.005, 19.47], [6.976, 7.557, 19.523], [3.398, 9.164, 23.327], [6.9, 5.384, 21.94], [1.649, 10.311, 23.748], [10.44, 2.259, 19.202], [5.146, 10.311, 23.749], [1.645, 7.869, 23.702], [8.649, 5.057, 23.755], [8.328, 3.194, 15.935], [5.101, 2.053, 16.955], [6.898, 9.163, 23.329], [3.389, 2.478, 18.119], [1.648, 6.498, 22.232], [6.898, 0.131, 21.935], [3.395, 7.909, 21.746], [8.72, 6.628, 20.133], [7.198, 3.225, 14.233], [8.994, 0.472, 12.025], [7.33, 3.405, 19.702], [2.19, 5.588, 15.782], [6.603, 0.951, 14.01], [2.952, 8.049, 15.063], [5.11, 1.621, 15.082], [10.011, 9.089, 14.4], [0.262, 9.79, 12.44], [1.017, 3.959, 18.631], [4.385, 3.992, 16.306], [0.556, 1.024, 16.257], [8.249, 9.8, 13.606], [7.0, 6.275, 18.066], [4.217, 8.887, 16.404], [3.625, 3.52, 19.813], [9.28, 4.953, 15.601], [5.535, 9.326, 13.545], [5.553, 4.366, 14.494], [7.953, 1.181, 15.5]]}, "structure_after_r2SCAN": {"cell_angstrom": [10.5, 10.5, 29.0], "elements": "O Si Si Si O O O Si O O O Si Si O Si O Si Si Si O Si O O Si O O O Si Si O O O O O Si O O Si O O Si O O O O Si O O Si O O O O Si O Si O O O Si Si O O Si O O O O O O O O O O O O O O O Hf O O O Hf O O O Hf O O Hf O Hf O O O O Hf O O O Hf O O Hf O O Hf Hf Hf O O O Hf O Hf O O O O O Hf Hf Hf Hf O O O Hf Hf O O Hf O O O Hf Hf Hf O Hf O O O O In In O Sc O O Sc O O O Sc O O In Sc O O In O", "tags": "00111100000110111001000110100110001110100111110011010100111110001101111012212111111212121221211121122221122121122121221212122111122212221121222111111111111111111111", "positions_angstrom": [[3.377, 3.662, 5.922], [4.443, 4.417, 6.906], [7.335, 6.82, 8.903], [1.729, 10.744, 12.95], [8.964, 5.114, 11.722], [0.608, 7.579, 14.791], [4.053, 10.207, 8.37], [3.452, 9.07, 7.368], [10.32, 10.194, 5.735], [0.429, 7.787, 7.019], [9.6, 4.135, 7.233], [4.483, 9.222, 12.267], [4.616, 0.345, 9.723], [0.727, 4.237, 5.278], [3.663, 6.25, 12.145], [3.354, 1.154, 10.262], [9.931, 6.89, 15.819], [1.226, 7.245, 8.367], [0.24, 4.218, 8.352], [2.32, 6.687, 12.999], [5.361, 7.169, 6.85], [0.87, 9.965, 8.19], [9.397, 2.346, 5.245], [9.535, 8.43, 9.975], [0.753, 1.417, 9.927], [4.699, 8.564, 6.463], [7.66, 3.291, 10.142], [9.644, 3.925, 5.646], [10.428, 0.563, 8.865], [10.415, 7.005, 17.355], [9.408, 10.141, 9.875], [4.219, 6.012, 6.783], [7.773, 5.666, 7.878], [6.551, 6.678, 5.858], [2.067, 1.966, 10.72], [5.101, 3.445, 10.781], [10.139, 3.849, 9.769], [0.819, 9.331, 6.69], [3.555, 5.813, 18.441], [2.749, 7.837, 8.205], [1.814, 3.294, 6.125], [8.481, 7.972, 8.845], [1.85, 1.722, 12.295], [1.433, 10.779, 14.534], [3.01, 9.876, 12.482], [2.238, 7.204, 14.56], [6.019, 4.172, 6.513], [0.948, 5.666, 8.463], [6.35, 2.429, 10.554], [5.865, 1.35, 9.421], [9.992, 1.498, 7.612], [9.033, 7.845, 11.395], [1.41, 1.772, 5.714], [3.839, 4.179, 10.039], [2.364, 9.515, 6.239], [7.235, 5.285, 6.368], [4.475, 7.636, 12.009], [2.404, 3.494, 10.398], [0.518, 7.894, 9.694], [9.039, 3.678, 10.948], [8.111, 6.487, 11.704], [4.112, 3.984, 8.43], [5.928, 7.349, 8.378], [10.37, 1.303, 6.031], [7.134, 6.338, 10.415], [9.446, 2.506, 11.962], [1.483, 3.366, 7.723], [6.81, 1.543, 11.856], [5.078, 9.807, 10.858], [7.301, 6.785, 13.047], [3.576, 5.686, 10.592], [8.346, 4.826, 5.252], [8.124, 9.863, 18.562], [3.604, 6.064, 21.784], [10.602, 0.814, 21.781], [8.687, 2.042, 19.868], [7.102, 8.592, 21.594], [4.497, 7.956, 17.533], [6.855, 1.546, 17.684], [3.569, 7.899, 19.368], [5.402, 7.172, 19.992], [1.953, 2.306, 20.04], [1.302, 1.305, 17.991], [10.603, 4.59, 23.17], [5.732, 9.686, 19.489], [8.852, 3.297, 23.541], [7.053, 4.059, 16.964], [1.853, 1.927, 22.063], [1.663, 3.184, 15.726], [5.352, 8.549, 23.549], [3.604, 4.589, 23.166], [9.742, 2.63, 17.167], [5.355, 1.926, 22.064], [8.796, 7.976, 15.353], [1.763, 7.062, 19.94], [6.583, 9.655, 15.925], [3.602, 3.338, 21.58], [3.113, 1.013, 18.865], [2.762, 9.635, 19.02], [1.857, 5.737, 23.6], [3.603, 0.811, 21.778], [8.853, 7.182, 22.081], [1.852, 3.296, 23.534], [5.185, 1.874, 19.905], [7.0, 8.351, 14.357], [8.853, 10.993, 23.597], [10.604, 6.066, 21.788], [8.076, 10.701, 16.694], [10.602, 9.846, 23.176], [5.43, 6.111, 17.443], [4.397, 5.093, 12.951], [5.353, 3.296, 23.536], [10.596, 3.342, 21.582], [2.498, 4.508, 16.814], [5.354, 5.736, 23.599], [10.537, 6.281, 19.183], [10.594, 8.593, 21.595], [8.85, 8.55, 23.556], [5.632, 4.534, 19.026], [7.102, 3.34, 21.581], [5.947, 6.917, 15.426], [8.852, 1.93, 22.066], [6.852, 0.743, 19.534], [5.355, 7.178, 22.077], [7.104, 4.589, 23.169], [4.173, 0.757, 17.125], [9.93, 10.36, 16.123], [9.4, 4.584, 19.309], [7.17, 8.157, 19.367], [3.603, 9.845, 23.173], [7.105, 6.065, 21.786], [1.854, 10.992, 23.594], [10.643, 2.819, 19.065], [5.352, 10.992, 23.595], [1.85, 8.55, 23.548], [8.855, 5.738, 23.601], [8.552, 3.675, 15.832], [5.276, 2.649, 16.884], [7.103, 9.844, 23.175], [3.568, 3.051, 17.993], [1.853, 7.179, 22.078], [7.104, 0.812, 21.781], [3.601, 8.59, 21.592], [8.923, 7.249, 19.974], [7.298, 3.824, 14.127], [8.942, 0.549, 11.95], [7.5, 3.984, 19.472], [2.41, 6.053, 15.638], [6.728, 1.913, 13.896], [3.15, 8.479, 14.858], [5.228, 2.103, 15.037], [10.18, 9.436, 14.412], [0.309, 10.064, 12.441], [1.205, 4.511, 18.481], [4.627, 4.563, 16.192], [0.782, 1.492, 16.142], [8.327, 9.845, 13.524], [7.173, 6.855, 17.936], [4.424, 9.462, 16.128], [3.777, 4.173, 19.661], [9.549, 5.378, 15.475], [5.501, 9.496, 13.496], [5.771, 5.16, 14.358], [8.2, 1.698, 15.217]]}, "run_times": ["melt and quench of 2 cells with the learned potential PET-MAD, 64 runs (164 atoms): 2,557 to 7,213 s each on 4 vCPUs (AMD EPYC, Intel Xeon).", "r²SCAN relaxation, 128 runs (164 atoms): 101 to 719 s each on 16 vCPUs (AMD EPYC, Intel Xeon).", "HSE06 single point, 4 runs (164 atoms): 594 to 761 s each on 16 vCPUs (AMD EPYC, Intel Xeon)."]}